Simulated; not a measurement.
{"formula": "BaAl2As2", "space_group": "P2_1/c", "property": "relaxed structure and formation energy", "method": {"name": "r²SCAN+rVV10", "program": "dft", "known_error": "On compounds with a large volume per atom in our tests, it missed measured formation enthalpies by 0.06 eV per atom and volumes by 1.7% on average. Its competing phases and elements may have used any of our builds. Put on one zero, their energies agreed within 0.13 meV per atom in nine of ten, but about one magnetic run in fifty ended in another state."}, "notes": ["A learned potential took the relaxation's first steps, and DFT finished it. No distortion of lower symmetry was looked for, except any that an order of spins or orbitals brings, so the crystal may be unstable against one.", "The hull is built from a list of measured and predicted phases of these elements, in the same method. Most of those were relaxed by a learned potential and then loosely by DFT, which in a few left the potential's cell as it was.", "A label such as Al1 counts that element's sites, in the structure's order.", "The formation energy is relative to bcc Ba, fcc Al and grey As.", "Our list of phases has no other structure of this formula, so none was compared.", "The gap in r²SCAN+rVV10 is typically 20 to 30% too narrow, by our tests."], "values": {"formation_energy_eV_per_atom": -0.867, "energy_above_hull_meV_per_atom": 13, "cohesive_energy_eV_per_atom": 4.03, "band_gap_eV": 1.27, "gap_is_direct": false, "least_direct_gap_eV": 1.42, "density_g_per_cm3": 4.39, "volume_Å3_per_atom": 25.8, "magnetic_order": "none", "dimensions_of_bonding": 3, "is_polar": false, "nearest_neighbours_Å": {"Al–As": 2.5, "Ba–As": 3.25}, "neighbours": {"Ba": "6 As at 3.25 to 3.43 Å [BaAs₆ octahedron, angles 74 to 118°]", "Al1": "3 As (1 at 2.50, 1 at 2.51 and 1 at 2.54 Å) and 2 Al at 2.62 and 3.04 Å [AlAs₃, with angles of 103, 107 and 113°]", "Al2": "3 As (2 at 2.51 and 1 at 2.54 Å) and 2 Al at 2.62 and 3.04 Å [AlAs₃, with angles of 98, 104 and 112°]", "As1": "3 Al (1 at 2.50, 1 at 2.51 and 1 at 2.54 Å) and 3 Ba (1 at 3.28, 1 at 3.36 and 1 at 3.43 Å)", "As2": "3 Al (2 at 2.51 and 1 at 2.54 Å) and 3 Ba (1 at 3.25, 1 at 3.35 and 1 at 3.39 Å)"}, "shortest_distances_of_other_pairs_Å": {"Ba–Al": 3.63}, "lowest_mixture_of_other_formulas": [{"formula": "Ba3Al3As5", "space_group": "R-3c", "share_of_atoms": 0.733, "formation_energy_eV_per_atom": -1.09, "structure_is_from": "the Materials Project"}, {"formula": "AlAs", "space_group": "F-43m", "share_of_atoms": 0.133, "formation_energy_eV_per_atom": -0.608, "structure_is_from": "the Materials Project"}, {"formula": "Al", "share_of_atoms": 0.133}], "energy_above_that_mixture_meV_per_atom": 13}, "structure": {"cell": {"a": 7.598, "b": 9.882, "c": 7.598, "beta": 115.22}, "sites": [["Ba", "4e", 0.0851, 0.096, 0.2771], ["Al", "4e", 0.4402, 0.7108, 0.8755], ["Al", "4e", 0.4413, 0.0062, 0.7662], ["As", "4e", 0.2315, 0.6827, 0.0545], ["As", "4e", 0.2895, 0.1172, 0.9644]], "relaxed_in": "r²SCAN+rVV10", "before_relaxation": {"source": "a guess, made by putting other elements into another crystal's structure, and relaxing or resizing it with learned potentials", "space_group": "P2_1/c", "cell": {"a": 7.59, "b": 9.982, "c": 7.623, "beta": 114.99}, "sites": [["Ba", "4e", 0.0798, 0.0985, 0.2726], ["Al", "4e", 0.4385, 0.7113, 0.8721], ["Al", "4e", 0.4422, 0.0083, 0.7656], ["As", "4e", 0.2327, 0.6778, 0.0529], ["As", "4e", 0.2924, 0.1182, 0.9679]]}}, "notes_on_the_results": {"notes": ["Through its 6 As, Ba shares edges with 6 Ba and 2 Al, and corners with 14 Al. Through its 3 As, Al1 shares edges with 1 Ba and 1 Al, and corners with 7 Ba and 4 Al (Al–As–Al 93 to 101°). Through its 3 As, Al2 shares edges with 1 Ba and 2 Al, and corners with 7 Ba and 2 Al (Al–As–Al 93 to 95°).", "The relaxed crystal is itself among the listed phases, one built by analogy with a form of BaGa₂As₂.", "No moments survive from a start with parallel spins.", "The band gap is indirect, from a point near k = (0.17, 0.29, −0.17) to a point near k = (0.3, 0, −0.05). At their nearest, the two edges' k-points lie 0.27 Å⁻¹ apart. The least direct gap lies at a point near k = (0.23, 0, −0.06). Here k is in the reciprocal axes of the conventional cell."]}, "run_times": {"relaxation_and_ground_state": ["The learned potential PET-MAD, first guess at the structure, which DFT may not use (20 atoms): 11 s on 4 vCPUs (Intel Xeon).", "r²SCAN+rVV10 single point, 2 runs (20 atoms): 7 s (3×3×3 k-mesh, spin-polarised) and 13 s (90 k-points) on 16 vCPUs (AMD EPYC).", "r²SCAN+rVV10 relaxation (20 atoms, 3×3×3 k-mesh, 6 steps): 13 s on 16 vCPUs (AMD EPYC).", "r²SCAN+rVV10 single point with band energies, 3 runs (20 atoms, 3×3×3 k-mesh): from 8 s (bands at 20 k-points) to 22 s (bands at 72 k-points) on 16 vCPUs (AMD EPYC), summing to 46 s.", "Together these used 22 vCPU-minutes."]}}